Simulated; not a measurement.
{"formula": "RbCaH3", "space_group": "Pm-3m", "property": "dielectric response", "method": {"name": "r²SCAN perturbation theory, at 0 K", "program": "dft", "known_error": "In our tests against measurements, in r²SCAN, electronic permittivities of main-group and closed-shell compounds were typically 4% too high (65 crystals), and static ones under 20 were 4% off (85, mostly measured at room temperature)."}, "notes": ["The indices and the reflectance, at normal incidence, hold well below the gap and above the vibrations, and the polarisability is by Clausius and Mossotti's relation.", "Tensors have x along a and y in the plane of a and b, and a Born tensor is that of the atom at its site's listed position, with a row for each direction of the field.", "The listed frequencies are harmonic, at Γ and transverse, with each degenerate set given once. Stability away from Γ wasn't calculated.", "The remaining notes are on the crystal's structure and ground state.", "The gap in r²SCAN is typically 20 to 30% too narrow, by our tests."], "values": {"static_permittivity": 9.7, "electronic_permittivity": 2.96, "ionic_permittivity": 6.74, "refractive_index": 1.72, "principal_refractive_indices": [1.721, 1.721, 1.721], "birefringence": 0.0, "reflectance_below_the_gap": 0.07, "electronic_polarisability_Å3_per_formula_unit": 8.69, "static_permittivity_tensor": [[9.7, 0, 0], [0, 9.7, 0], [0, 0, 9.7]], "electronic_permittivity_tensor": [[2.96, 0, 0], [0, 2.96, 0], [0, 0, 2.96]], "born_charges_e": [{"site": "Rb", "mean": 1.09}, {"site": "Ca", "mean": 1.79}, {"site": "H", "mean": -0.96, "tensor": [[-1.14, 0, 0], [0, -0.87, 0], [0, 0, -0.87]]}], "infrared_active_frequencies_cm-1": [106, 472, 1125], "permittivity_that_each_adds": [1.96, 4.34, 0.44], "other_optical_frequencies_cm-1": [417], "highest_polar_longitudinal_frequency_cm-1": 1231}, "structure": {"cell": {"a": 4.515}, "sites": [["Rb", "1a", 0, 0, 0], ["Ca", "1b", 0.5, 0.5, 0.5], ["H", "3c", 0, 0.5, 0.5]], "relaxed_in": "r²SCAN", "starting_structure": "a measured one from the Crystallography Open Database"}, "ground_state": {"method": "r²SCAN", "program": "dft", "energy_above_hull_meV_per_atom": 9, "magnetic_order": "none"}, "notes_on_the_results": {"notes": ["Of the 6.74 that the ions add to the mean permittivity, 4.34 comes from the vibration at 472 cm⁻¹ (kinetic energy 94% H) and 1.96 from that at 106 cm⁻¹ (62% Ca and 34% Rb). The polar vibrations' mean frequency, weighted by what each adds and taken over inverse squares, is 186 cm⁻¹.", "The lowest optical vibration's kinetic energy is 62% Ca and 34% Rb, and the highest one's 99% H.", "The structure's symmetry forbids piezoelectricity."]}, "run_times": {"this_property": ["r²SCAN DFPT Γ-point phonons, permittivity and Born charges with their ground state (5 atoms, 5×5×5 k-mesh, further k-points of its own for the field's response): 12 s on 4 vCPUs (Intel Xeon)."]}}